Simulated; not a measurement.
{"formula": "ZrO2", "space_group": "Pbca", "property": "Seebeck coefficient against doping and temperature", "of": {"carriers": "holes"}, "method": {"name": "Boltzmann equation at a constant relaxation time, on HSE06's bands with spin–orbit coupling, as our own script fitted them to its levels and r²SCAN's", "program": "The DFT code and BoltzTraP2 26.3.1", "known_error": "In our only tests with gaps over 1 eV in r²SCAN, on three oxides and TiCoSb, whose gaps reach 2.2 eV, it fell short of all 14 measured coefficients, typically by a third. Our checks add no k-points between the lines that a note describes, so a value can occasionally be off by several times what they show, above all where many bands cross near an edge, as in a supercell."}, "notes": ["Each mass is that of one parabolic band with as many holes and the same conductivity or Seebeck coefficient.", "The values without an axis are for grains of all orientations side by side.", "While one sign of carrier conducts, the coefficient depends on how the relaxation time changes with energy, and not on its length. The second set of values has scattering in proportion to the density of states, which in doped crystals missed measurements by more, nearly always falling short, and sometimes had the wrong sign.", "Doping only moves the Fermi level in the static crystal's bands, which is crude at 10²¹ per cm³. Phonon drag and polarons are left out, and whether the crystal can be so doped or so heated isn't calculated.", "The remaining notes are on the crystal's structure and ground state.", "The gap in r²SCAN is typically 20 to 30% too narrow, by our tests."], "caution": "Some of these results are doubtful; see the notes after them.", "values": {"net_doping_per_cm3": [1e+18, 1e+19, 1e+20, 1e+21], "seebeck_coefficient_microvolt_per_K": {"300 K": [703, 505, 308, 129], "600 K": [799, 600, 403, 214], "900 K": [854, 656, 458, 265]}, "seebeck_coefficient_with_scattering_by_density_of_states_microvolt_per_K": {"300 K": [655, 457, 262, 86], "600 K": [738, 540, 342, 153], "900 K": [793, 595, 397, 205]}, "seebeck_coefficient_by_axis_microvolt_per_K": {"a": {"300 K": [691, 493, 296, 110], "600 K": [767, 568, 370, 179], "900 K": [823, 625, 427, 234]}, "b": {"300 K": [648, 450, 253, null], "600 K": [829, 631, 437, 277], "900 K": [931, 733, 535, 347]}, "c": {"300 K": [722, 524, 327, 144], "600 K": [812, 614, 416, 224], "900 K": [856, 658, 460, 264]}}, "conductivity_over_relaxation_time_1e18_per_ohm_m_s": {"300 K": [0.0096, 0.096, 0.95, 8.7], "600 K": [0.008, 0.08, 0.8, 7.6], "900 K": [0.0068, 0.068, 0.68, 6.6]}, "conductivity_over_relaxation_time_by_axis_1e18_per_ohm_m_s": {"a": {"300 K": [0.011, 0.11, 1.1, 9.4], "600 K": [0.0078, 0.078, 0.77, 6.8], "900 K": [0.0057, 0.057, 0.56, 5.2]}, "b": {"300 K": [0.0027, 0.027, 0.25, 1.5], "600 K": [0.0018, 0.018, 0.18, 1.7], "900 K": [0.0021, 0.021, 0.21, 2.1]}, "c": {"300 K": [0.015, 0.15, 1.5, 15], "600 K": [0.014, 0.14, 1.4, 14], "900 K": [0.013, 0.13, 1.3, 12]}}, "fermi_level_below_the_valence_band_top_eV": {"300 K": [-0.15, -0.09, -0.02, 0.06], "600 K": [-0.35, -0.23, -0.11, 0.02], "900 K": [-0.59, -0.41, -0.23, -0.04]}, "conductivity_mass_in_electron_masses": {"300 K": [2.9, 2.9, 3.0, 3.2], "600 K": [3.5, 3.5, 3.5, 3.7], "900 K": [4.1, 4.1, 4.1, 4.3]}, "seebeck_mass_in_electron_masses": {"300 K": [5.1, 5.1, 5.0, 5.0], "600 K": [5.3, 5.3, 5.3, 5.4], "900 K": [5.5, 5.5, 5.5, 5.5]}, "highest_power_factor_over_relaxation_time_1e10_W_per_m_K2_s": {"300 K": 15, "600 K": 35, "900 K": 46}, "doping_at_that_power_factor_per_cm3": {"300 K": 7e+20, "600 K": 1e+21, "900 K": 1e+21}, "seebeck_coefficient_at_that_power_factor_microvolt_per_K": {"300 K": 149, "600 K": 214, "900 K": 265}, "gap_of_these_bands_eV": 5.38}, "structure": {"cell": {"a": 5.099, "b": 10.092, "c": 5.27}, "sites": [["Zr", "8c", 0.247, 0.1156, 0.0342], ["O", "8c", 0.0021, 0.0222, 0.7388], ["O", "8c", 0.1277, 0.7104, 0.3742]], "relaxed_in": "r²SCAN", "starting_structure": "a calculated one from the Materials Project"}, "ground_state": {"method": "r²SCAN", "program": "dft", "energy_above_hull_meV_per_atom": 13, "magnetic_order": "none"}, "notes_on_the_results": {"notes": ["The bands are r²SCAN's, corrected by a fit to HSE06's own levels at 38 k-points. Near the edges the fit misses a point that is left out of it by about 3 meV, on average.", "The bands have a gap of 5.38 eV, against a gap of 4.28 eV in r²SCAN with spin–orbit coupling.", "Within 0.3 eV of their top, the valence bands have maxima at Γ (one valley), at Γ (one valley, 0.02 eV lower), at the zone-boundary point k = (0, 0.5, 0) (one valley, 0.11 eV lower), at a point near k = (0.15, 0, 0) (2 valleys, 0.21 eV lower) and further off at other points. Here k is in the reciprocal axes of the conventional cell. Valleys with a barrier of under 15 meV between them count as one. Where two bands cross, the interpolation can make the crossing look like a valley.", "The sums count the calculated bands' states within 1.2 eV of the band edges, with BoltzTraP2's limit on the Fermi function's argument (fd._FD_XMAX) set to 60. For the second set, our script finds the mean squared velocity at each energy in bins of 0.005 meV, on up to eight randomly shifted k-meshes.", "BoltzTraP2 interpolated the bands from 617 k-points that symmetry leaves distinct, and misses further points near the edges by about 2 meV. The crystal's lattice planes lie up to 10.1 Å apart, so each k-point near a band edge was put on a line of 12 across the zone, at right angles to those planes. As a check, the sums were repeated with lines of half as many, and with a Fourier series that is smoother from one line to the next, each time with other random shifts. That changes the given tables of Seebeck coefficients and conductivities by 5% or less, with a coefficient's size taken as at least 86 μV/K and at most 500. Any that it changes by over 5%, or doesn't give, is null, as is an axis's coefficient wherever its conductivity is. So is any mass or power factor that rests on one, or itself changes by over 10%, or whose best doping isn't settled.", "The highest power factor is sought among the dopings of 10¹⁷ to 10²¹ per cm³ that give the coefficient the carriers' own sign, and leave the Fermi level within 0.5 eV of the gap. At 600 and 900 K it is still rising at one of those limits.", "The remaining notes are on the crystal's structure and ground state.", "The crystal lies 13 meV per atom above another structure of this formula, a measured one (COD 2300296) in space group P2_1/c."]}, "run_times": {"this_property": ["r²SCAN+SOC single point with band energies, 14 runs (24 atoms, 48 k-points): from 14 s (bands at 8 k-points) to 9.2 min (bands at 67 k-points) on 16 vCPUs, summing to 18 min.", "Gaussian-process model of a hybrid's correction to the bands, 3 runs: 2 to 3 s each on 4 vCPUs (AMD EPYC), summing to 7 s.", "HSE06+SOC single point with band energies, 4 runs (24 atoms, 18 k-points, light settings): from 86 s (bands at 6 k-points) to 99 s (bands at 9 k-points) on 32 vCPUs (AMD EPYC), summing to 6.1 min.", "BoltzTraP2, band interpolation and Boltzmann transport, 3 runs (24 atoms, 24 bands): from 53 s to 75 s (both of those: 617 irreducible k-points) on 4 vCPUs (AMD EPYC), summing to 3.2 min.", "BoltzTraP2, band interpolation and search for valleys (24 atoms, 24 bands, 285 irreducible k-points): 14 s on 4 vCPUs (AMD EPYC).", "Together these used 8.2 vCPU-hours."]}}